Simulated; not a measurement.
{"formula": "Cs3Sb2Br9", "space_group": "P-3m1", "property": "band gap", "method": {"name": "HSE06, without phonons or spin–orbit coupling, but for the values that name the coupling", "program": "dft", "known_error": "In our tests on 31 oxides and halides of Zn, Cd, Ga, In, Ge, Sn or Sb, HSE06's gap was nearly always narrower than the measured one, by 0.55 eV on average."}, "notes": ["The change that spin–orbit coupling makes to the gap is from HSE06 made self-consistent with it."], "structure": {"cell": {"a": 7.829, "c": 9.668}, "sites": [["Cs", "1a", 0, 0, 0], ["Cs", "2d", "1/3", "2/3", 0.3305], ["Sb", "2d", "1/3", "2/3", 0.8087], ["Br", "3e", 0.5, 0, 0], ["Br", "6i", 0.1676, 0.8324, 0.6602]], "relaxed_in": "r²SCAN+rVV10", "starting_structure": "a measured one from the Crystallography Open Database"}, "values": {"band_gap_eV": 2.38, "gap_type": "direct", "valence_top_at": "Γ", "conduction_bottom_at": "Γ", "least_direct_gap_eV": 2.38, "band_gap_with_spin_orbit_eV": 2.24, "gap_type_with_spin_orbit": "indirect", "least_direct_gap_with_spin_orbit_eV": 2.27}, "measured": ["The measured optical gap is 2.52 eV, at an unstated temperature, on a precipitated powder, taken here to be of the form with space group P-3m1 (Stroyuk et al., 2025).", "A measured optical gap includes the effect of vibrations, which usually narrow it, by as much as 1 eV in the widest gaps. The exciton's binding lowers it too, and only some calculations include that. It can lie above a calculated one where the gap is indirect or forbidden, or where it is read from a Tauc plot, which depends on the kind of transition that is assumed.", "Measured: band gap 2.36 eV (trigonal).", "Measured: optical gap 2.3 eV (powder).", "Measured: optical gap 2.3 eV (trigonal)."], "ground_state": {"method": "r²SCAN+rVV10", "program": "dft", "energy_above_hull_meV_per_atom": 0, "band_gap_eV": 2.01, "band_gap_with_spin_orbit_eV": 1.89, "magnetic_order": "none"}, "run_times": {"this_property": ["HSE06 single point with band energies, 2 runs (14 atoms): 15 s (9 k-points, bands at 1 k-point) and 17 s (18 k-points, bands at 2 k-points) on 16 vCPUs.", "HSE06+SOC single point with band energies (14 atoms, 9 k-points, bands at 1 k-point): 73 s on 32 vCPUs (AMD EPYC).", "Together these used 47 vCPU-minutes."]}}